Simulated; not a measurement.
{"formula": "Sc3Ni4P4", "space_group": "Immm", "property": "electric field gradients and quadrupole couplings", "method": {"name": "r²SCAN", "program": "our DFT code", "known_error": "In our tests on 74 crystals, 83 quadrupole couplings of various elements lay typically 10% from the measured ones, and within 25% four times in five, though small ones can be far off."}, "notes": ["The gradients are for atoms at rest. Vzz is the tensor's principal value of largest size. A coupling is the size of eQVzz/h, for the isotope's tabulated quadrupole moment Q (Stone, IAEA, INDC(NDS)-0833, 2021). A site's number counts its element's sites in the structure's order.", "The gradient at Ni is less sure than the known error says. In our repeats of gradients over 0.3 × 10²¹ V/m² that passed our other checks, our DFT code's and VASP's sizes differed by over a quarter at 17 of 48 sites of Ni and 12 of 44 of Ir, against 4% of all others."], "caution": "Some of these results are doubtful; see the notes after them.", "values": {"sites": {"Sc1": {"Vzz_1e21_V_per_m2": -1.6, "asymmetry": 0.72, "Vzz_axis": "along c (towards a neighbouring P)", "isotope": "45Sc", "quadrupole_coupling_size_MHz": 8.53, "highest_NQR_line_MHz": 1.73}, "Sc2": {"Vzz_1e21_V_per_m2": 1.26, "asymmetry": 0.18, "Vzz_axis": "along b", "isotope": "45Sc", "quadrupole_coupling_size_MHz": 6.69, "highest_NQR_line_MHz": 1.43}, "Ni": {"Vzz_1e21_V_per_m2": 1.16, "asymmetry": 0.51, "isotope": "61Ni", "quadrupole_coupling_size_MHz": 4.54, "highest_NQR_line_MHz": 2.36}, "P1": {"Vzz_1e21_V_per_m2": 6.38, "asymmetry": 0.06}, "P2": {"Vzz_1e21_V_per_m2": 3.45, "asymmetry": 0.9}}}, "structure": {"cell": {"a": 3.758, "b": 6.318, "c": 12.347}, "sites": [["Sc", "2a", 0, 0, 0], ["Sc", "4j", 0.5, 0, 0.3746], ["Ni", "8l", 0, 0.3023, 0.3262], ["P", "4h", 0, 0.1983, 0.5], ["P", "4i", 0, 0, 0.2174]], "relaxed_in": "r²SCAN", "starting_structure": "a calculated one from the Alexandria database"}, "ground_state": {"method": "r²SCAN", "program": "our DFT code", "energy_above_hull_meV_per_atom": 8, "magnetic_order": "none"}, "notes_on_the_results": {"notes": ["At Ni, P1 and P2, a coarser mesh of k-points may change the gradient by up to a quarter, or by 0.04 × 10²¹ V/m² where it is small.", "Where the asymmetry is near 1, Vzz's sign and axis say little."]}, "run_times": {"this_property": ["Our DFT code, r²SCAN single point with electric field gradients (11 atoms, 1,280 k-points): 15 s on 16 vCPUs (AMD EPYC).", "Our DFT code, r²SCAN single point with electric field gradients (11 atoms, 648 k-points): 24 s on 4 vCPUs (AMD EPYC).", "Together these used 5.6 vCPU-minutes."]}}